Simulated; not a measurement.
{"formula": "LaY2Sc2", "space_group": "P4/mbm", "property": "orbital make-up of the electronic states", "method": {"name": "r²SCAN, with Löwdin's projections of the states", "program": "our DFT code", "known_error": "In our tests on 61 crystals, our DFT code and VASP agreed within 0.05 eV on a centre and 1 point on a share nine times in ten, but another choice of orbitals often changes a share by 10 to 60% of itself, and typically moves a centre by 0.1 eV, or by 0.3 for an early metal's d and 0.7 for a metal's p."}, "notes": ["Our DFT code projects the states on free atoms' orbitals, made orthogonal by Löwdin's method, and our own script averages over energy, so counts and shares are approximate.", "A shell's centre is the mean energy of the middle 80% of its filled states, over all its element's atoms, and its marks are the means around their 10% and 90% points. Its count includes its share of the bonds, so a formally empty shell has one too.", "Energies are from the Fermi level, and states are counted down to −12 eV, or −17 for La 5d, Y 4d and Sc 3d. A shell may have gaps between its marks, so its centre is a mean and needn't be a level. Weight in a distant band can pull a mark far out, and the centre too.", "Densities of states are of both spins, and are converged to about 5%, except beside narrow peaks and in dips. Those at the Fermi level are averaged over about 0.1 eV, so beside a steep edge they take in its tail.", "The rest of the states lies in shells that aren't named, such as most elements' outer s, or in no orbital, as between the atoms. Most metals' empty p shells aren't projected on, so their neighbours' counts and shares take in part of that weight.", "The d shells of La, Y and Sc are wide enough to take in part of the neighbours' states, so their weight in the filled states and at the Fermi level can be too high.", "The f shell of La is empty in the free atom, so its count is mixed in from other states, and its weight in the filled states and at the Fermi level depends much on the projection."], "structure": {"cell": {"a": 9.223, "c": 3.655}, "sites": [["La", "2a", 0, 0, 0], ["Y", "4g", 0.1284, 0.6284, 0], ["Sc", "4h", 0.332, 0.832, 0.5]], "relaxed_in": "r²SCAN", "starting_structure": "a calculated one from the Alexandria database"}, "values": {"filled_shells": {"La 5d": {"electrons_per_atom": 2.3, "centre_eV": -1.09, "lower_mark_eV": -2.2, "upper_mark_eV": -0.3}, "La 4f": {"electrons_per_atom": 0.1, "centre_eV": -0.56, "lower_mark_eV": -1.4, "upper_mark_eV": -0.1}, "Y 4d": {"electrons_per_atom": 2.3, "centre_eV": -0.95, "lower_mark_eV": -2.0, "upper_mark_eV": -0.2}, "Sc 3d": {"electrons_per_atom": 1.6, "centre_eV": -0.8, "lower_mark_eV": -1.6, "upper_mark_eV": -0.2}}, "states_at_the_fermi_level_per_eV_per_atom": 1.06, "mean_states_per_eV_per_atom_in_ranges_from_the_fermi_level": {"−1.5 to 0 eV": 1.34, "−0.3 to 0 eV": 1.05, "0 to 0.3 eV": 1.56, "0 to 1.5 eV": 1.91}, "shares_at_the_fermi_level_percent": {"Sc 3d": 39, "Y 4d": 33, "La 5d": 14, "La 4f": 2, "the rest": 11}, "states_at_the_fermi_level_per_eV_per_atom_of_its_element": {"La 5d": 0.74, "La 4f": 0.13, "Y 4d": 0.88, "Sc 3d": 1.03}}, "ground_state": {"method": "r²SCAN", "program": "our DFT code", "energy_above_hull_meV_per_atom": 109, "magnetic_order": "none"}, "notes_on_the_results": {"notes": ["Within 1.5 eV of the Fermi level the density of states, per eV and atom and averaged over about 0.1 eV, is highest (3.56) at +1.40 eV. Within 1.5 eV of the Fermi level it is lowest (0.62) at the lower end of that range."]}, "run_times": {"this_property": ["Our DFT code, r²SCAN single point with density of states (10 atoms, 160 k-points, 882-point k-mesh for the density of states): 35 s on 16 vCPUs (Intel Xeon)."]}}